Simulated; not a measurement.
{"step": "Hf(NH)F* → HfNF* + H*", "face": "HfN(100)", "about": "Part of a network of reactions for the thermal atomic layer deposition of HfN on itself. The slab was cut from the crystal at rev-vdW-DF2's lattice (a = 4.529 Å), and is 6.9 Å thick, with its lowest 50% of atoms held and Hf and N outermost. In rev-vdW-DF2 it had the lowest surface energy of 6 endings with the film's own formula, of 6 low-index faces that aren't polar, each in its smallest cell. In rev-vdW-DF2's tests of this slab with Cl, CO and an adatom, a finer k-mesh than the energies' moved an energy of adsorption by up to 0.02 eV (1.1%), a wider cell (where the site was the same) by 0.01 eV (0.6%), and more held layers by 0.07 eV (3.0%), where the percentages are of those energies' mean size. Its low work function can bring the program's warning of density in the vacuum, but 7.5 Å more vacuum moved the energies of NH₃, NH₂ and Br by at most 0.001 eV (0.1% of their binding). Vibrations are taken on a rigid slab, so by the reduced mass the stretch of a bond to one of its N, other than H's, can be a quarter or more too low.", "method": "Plane-wave PAW DFT in our DFT code. rev-vdW-DF2 made the structures and vibrations, from starts that learned potentials proposed, and r²SCAN+rVV10, optB88-vdW and RPBE are single points on those structures. optB88-vdW is close kin to rev-vdW-DF2, so their agreement shows little, and RPBE has no dispersion, so it binds large fragments too weakly. A star marks what is adsorbed. Each fragment is alone in its cell on a clean face, where a film that grows is crowded and rough. Energies are electronic, with no zero-point energy unless they say so. The slab is Hf40N40, with its lowest 40 atoms held, in a cell of 1.03 nm² by 25 Å, with a dipole correction. Its k-mesh is 2×2 shifted for structures and 3×3 for energies, which are extrapolated from a Gaussian smearing of 0.2 eV. Each energy had a search for lower electronic states. rev-vdW-DF2's also tested for a magnet, and the other methods have spin only where it found one. Wavenumbers are with the slab held still, so by the reduced mass the stretch of a bond to one of its atoms is too low, by up to about half where that atom is much the lighter. Reactants and products are each at their lowest found, and apart, from runs that aren't among those timed here. Atoms count as bonded within 1.22 times the sum of their covalent radii plus 0.1 Å, and hollows of different stacking aren't told apart.", "search": "The learned potential PET-MAD began 18 scans and 40 guesses with the bonds half made, and refined the lowest, which it also tried at 24 other places. Another learned potential climbed from 32 copies of the lowest tops. DFT tried 1 of the lowest paths, and a lower one may exist. Moves between sites and conformers are taken to be faster than the step. One calculator jumped between all these structures, which is the likely cause of any warning on its trajectory's energy.", "known_errors": ["Against 15 barriers of small molecules on Ru, Rh, Ir and NiAl, derived from measurements (three are those of functionals that match molecular beams, one of them RPBE), the mean absolute error was 0.41 eV (46% of the mean size) in rev-vdW-DF2, 0.50 (55%) in r²SCAN+rVV10, 0.35 (39%) in optB88-vdW and 0.16 (18%) in RPBE. On average rev-vdW-DF2 put the 7 from the gas 0.56 eV (77%) too low, the 5 splittings on the surface 0.29 eV (31%) too low and the 3 recombinations 0.28 eV (22%) too high. In rev-vdW-DF2, 29 differences between them of over 0.2 eV (0.87 on average) were 58% off, and 86% had the right sign. So rev-vdW-DF2 missed our pass mark (0.2 eV and 25%, with differences under 50% off and 85% right in sign). RPBE met it. Trends between faces are barely tested. No measured case had a halogen, a precursor or a large ligand, or was on Mo or a silicide.", "In all 26 whole reactions that were checked against tabulated enthalpies (of metal halides, carbonyls and RuO₄), all four methods put the way from the gaseous precursor to the film too far uphill, by a mean 1.6 to 1.9 eV a molecule (47% to 57% of the mean size). Their spread doesn't show this error, and how it's shared among the steps is unknown.", "A random 162 steps were searched again on PET-MAD alone, about three times as hard and from another seed. In rev-vdW-DF2 its top was over 0.1 eV lower (about 14% of a typical barrier) in 24, and that much higher in 11. Only 10 of the lower ones were converged saddles that lead to the products, and those were at most 0.5 eV lower.", "As a test of the program alone, VASP made r²SCAN+rVV10 single points on the same structures for 1099 steps of smaller fragments without spin. Its barriers differed from our DFT code's by a mean 0.004 eV (0.6% of their mean size), and by at most 0.03."], "outcome": "The top is a saddle that was converged on DFT's forces, with a negative curvature along its mode. DFT relaxations from its two sides gave the structures before and after it. Those could stop at 0.05 eV/Å, so either may be a shelf and no true minimum.", "top_above_the_reactants_eV": {"rev-vdW-DF2": 1.19, "r²SCAN+rVV10": 1.2, "optB88-vdW": 1.21, "RPBE": 1.21, "range": "0.02 eV, 2% of their mean size (0.02 eV without RPBE)"}, "reaction_energy_eV": {"rev-vdW-DF2": 0.46, "r²SCAN+rVV10": 0.23, "optB88-vdW": 0.3, "RPBE": 0.32, "range": "0.23 eV, 70% of their mean size (0.23 eV without RPBE)", "signs": "agree"}, "rates": {"about": "By transition-state theory, at kT/h over the highest in free energy of the top and the two sides, with no tunnelling, diffusion or count of equivalent paths. Where two fragments meet, a constant is per site, and is to be multiplied by both coverages. The adsorbate's atoms vibrate harmonically on a rigid slab, with imaginary modes and those under 50 cm⁻¹ raised to that, which understates the entropy of what is loosely bound.", "°C": [200, 300, 400], "forward": {"rev-vdW-DF2_zero_point_change_to_the_top_eV": -0.12, "rev-vdW-DF2_prefactor_over_the_top_at_300_°C_per_s": "5.3e+12", "log10_rate_constant_per_s": {"rev-vdW-DF2": [1.3, 3.3, 4.7], "r²SCAN+rVV10": [1.2, 3.2, 4.7], "optB88-vdW": [1.1, 3.1, 4.6], "RPBE": [1.1, 3.1, 4.6], "range": [0.2, 0.2, 0.1], "range_without_RPBE": [0.2, 0.2, 0.1]}}, "backward": {"rev-vdW-DF2_zero_point_change_to_the_top_eV": -0.01, "rev-vdW-DF2_prefactor_over_the_top_at_300_°C_per_s": "5.5e+12", "log10_rate_constant_per_s": {"rev-vdW-DF2": [5.0, 6.3, 7.3], "r²SCAN+rVV10": [2.5, 4.3, 5.6], "optB88-vdW": [3.1, 4.8, 6.0], "RPBE": [3.3, 4.9, 6.1], "range": [2.5, 2.0, 1.7], "range_without_RPBE": [2.5, 2.0, 1.7]}}}, "in_rev-vdW-DF2": {"apart": {"Hf(NH)F*": "Hf to 4 Hf and 1 N; F to 1 Hf; N to 1 Hf", "HfNF*": "Hf to 4 Hf and 1 N; F to 1 Hf; N to 1 Hf", "H*": "H to 1 Hf"}, "along_the_path": {"before": {"eV_against_the_top_on_the_structures_mesh": -1.2, "parting_N3–H4_Å": 1.02, "bonded": "Hf to 4 Hf and 1 N; F to 1 Hf; N to 1 Hf"}, "top": {"eV_against_the_top_on_the_structures_mesh": 0.0, "parting_N3–H4_Å": 1.5, "bonded": "Hf to 4 Hf and 1 N; F to 1 Hf; N to 1 Hf"}, "after": {"eV_against_the_top_on_the_structures_mesh": -1.29, "parting_N3–H4_Å": 2.86, "bonded": "Hf to 4 Hf and 1 N; F to 1 Hf; N to 1 Hf; H to 1 Hf"}}, "at_the_top": {"bonds_to_the_slab_Å": {"Hf1–N(s)": [2.1], "Hf1–Hf(s)": [3.06, 3.15, 3.17, 3.2], "F2–Hf(s)": [2.19], "N3–Hf(s)": [2.06]}, "own_bonds_Å": {"Hf1–F2": 2.17, "Hf1–N3": 1.94, "Hf1–H4": 1.9}, "bader_charge_e": -0.83, "bader_charges_e": {"Hf1": 1.51, "F2": -0.81, "N3": -1.34, "H4": -0.19}, "work_function_eV": {"clean": 2.87, "with_it": 3.3}, "d_band_centre_of_the_bonded_atoms_when_clean_eV": 1.44, "largest_move_of_a_slab_atom_Å": 0.31, "wavenumbers_cm-1": "1256i 68 104 128 151 200 274 371 527 704 747 1574", "structure_Å": "Hf1 0.00 0.00 2.07; F2 1.03 1.91 2.13; N3 -1.04 -1.63 2.15; H4 -1.85 -0.39 1.94; Hf(s) 1.08 2.09 -0.05; Hf(s) 2.10 -1.09 -0.08; Hf(s) -2.08 1.01 -0.05; Hf(s) -1.04 -2.15 0.16; N(s) 0.03 -0.01 -0.02"}}, "run_times": ["a search for a fragment's poses with the learned potential PET-MAD (84 atoms): 709 s on 16 vCPUs (Intel Xeon).", "a search for a step's saddles with the learned potential PET-MAD (84 atoms): 689 s on 16 vCPUs (AMD EPYC).", "rev-vdW-DF2 search for a saddle and its ends in our DFT code, with the learned potential PET-MAD choosing the steps (84 atoms): 947 s on 16 vCPUs (Intel Xeon).", "rev-vdW-DF2 relaxation of a slab in our DFT code (80 atoms): 41 s on 16 vCPUs (AMD EPYC).", "rev-vdW-DF2 single point on a slab in our DFT code, with a search for lower electronic states, 3 runs (80 to 84 atoms): 50 to 641 s each on 16 vCPUs (AMD EPYC, Intel Xeon).", "r²SCAN+rVV10 single point on a slab in our DFT code, with a search for lower electronic states, 2 runs (80 to 84 atoms): 185 to 939 s each on 16 vCPUs (AMD EPYC, Intel Xeon).", "optB88-vdW single point on a slab in our DFT code, with a search for lower electronic states, 2 runs (80 to 84 atoms): 68 to 240 s each on 16 vCPUs (AMD EPYC, Intel Xeon).", "RPBE single point on a slab in our DFT code, with a search for lower electronic states, 2 runs (80 to 84 atoms): 60 to 83 s each on 16 vCPUs (AMD EPYC).", "searches for saddles and their ends with a learned potential, and not DFT (84 atoms): 15 s on one shared H100.", "rev-vdW-DF2 force constants of an adsorbate by finite differences in our DFT code (84 atoms): 1,303 s on 16 vCPUs (Intel Xeon)."]}